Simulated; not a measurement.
{"formula": "B6As", "space_group": "R-3m", "property": "lattice thermal conductivity", "of": {"temperature_K": 300}, "method": {"name": "the phonons' Boltzmann equation with three-phonon, four-phonon and isotope scattering, and wave-like tunnelling between branches, on forces from r²SCAN", "program": "The DFT code, phono3py 4.13 and FourPhonon 1.3, with our own scripts for the force constants", "known_error": "In our test of r²SCAN near 300 K on 44 crystals that are bonded in three dimensions, it lay typically 13% above single crystals' measured values and 50% above polycrystals', and one in ten was off by a factor of 2."}, "notes": ["The conductivity is a mean over directions, for the perfect lattice as it is at 0 K, whether or not that survives to this temperature.", "The force constants were fitted to the forces in 86 randomly displaced supercells, with Born charges found by perturbation theory with r²SCAN.", "The strongest bonds set the cubic forces' share, which says little of a loosely held atom.", "The carriers' medians are weighted by the heat that each mode carries, and that of the free path needn't be the product of the other two. These medians follow whichever modes still carry the heat, so more scattering can raise them.", "Branches are counted from the lowest at each wavevector.", "The phonons' mesh has 735 wavevectors, and a listed mode's share of the heat is that of all its equivalent wavevectors together. The modes nearest Γ also stand for the longer waves that the mesh misses, so their shares, and those of the lowest frequencies, depend on the mesh.", "The grains' walls are taken to scatter every phonon. The values by axis within one grain have the bulk crystal's tunnelling.", "An element's sites are numbered in the order in which the structure lists them.", "Wavevectors q are in the reciprocal axes of the conventional cell.", "The remaining notes are on the crystal's structure and ground state.", "The gap in r²SCAN is typically 20 to 30% too narrow, by our tests."], "structure": {"cell": {"a": 6.132, "c": 11.896}, "sites": [["B", "18h", 0.1033, 0.8967, 0.3816], ["B", "18h", 0.1503, 0.8497, 0.5279], ["As", "6c", 0, 0, 0.1004]], "relaxed_in": "r²SCAN", "starting_structure": "a calculated one from the Materials Project"}, "values": {"conductivity_W_per_m_K": 140, "conductivity_by_axis_W_per_m_K": {"a": 150, "b": 150, "c": 120}, "isotopically_pure_conductivity_W_per_m_K": 150, "conductivity_in_100_nm_grains_W_per_m_K": 31, "conductivity_by_axis_within_one_100_nm_grain_W_per_m_K": {"a": 32, "b": 32, "c": 29}, "frequency_below_which_heat_is_carried_in_100_nm_grains_cm-1": {"50%": 203, "90%": 423}, "percent_of_heat_by_the_lowest_three_branches_in_100_nm_grains": 58, "lattice_thermal_diffusivity_mm2_per_s": 63, "isochoric_heat_capacity_MJ_per_m3_K": 2.21, "heat_carriers": {"median_free_path_nm": 550, "median_speed_km_per_s": 6.2, "median_lifetime_ps": 95, "percent_of_heat_capacity_that_carries_half_the_heat": 0.76}, "frequency_below_which_heat_is_carried_cm-1": {"50%": 115, "90%": 266}, "percent_of_heat_by_frequency_cm-1": {"0 to 100": 39, "100 to 150": 24, "150 to 200": 19, "200 to 250": 7, "250 to 300": 3, "300 to 350": 3, "350 to 400": 2, "over 400": 4}, "percent_of_heat_by_branch": {"1": 21, "2": 35, "3": 31, "4": 1, "5": 2, "6": 1, "7 to 42": 9}, "modes_that_carry_the_most_heat": [{"branch": 3, "at": "q = (1/7, 0, 0)", "equivalent_wavevectors": 6, "frequency_cm-1": 100, "speed_km_per_s": 11, "lifetime_ps": 130, "percent_of_heat": 6.0}, {"branch": 1, "at": "q = (1/7, 0, 0)", "equivalent_wavevectors": 6, "frequency_cm-1": 63, "speed_km_per_s": 6.5, "lifetime_ps": 310, "percent_of_heat": 5.1}, {"branch": 2, "at": "q = (1/7, 0, 0)", "equivalent_wavevectors": 6, "frequency_cm-1": 63, "speed_km_per_s": 6.8, "lifetime_ps": 270, "percent_of_heat": 4.8}, {"branch": 3, "at": "q = (0, 0, 1/5)", "equivalent_wavevectors": 2, "frequency_cm-1": 57, "speed_km_per_s": 9.6, "lifetime_ps": 490, "percent_of_heat": 3.4}, {"branch": 1, "at": "q = (1/7, 0, 1/5)", "equivalent_wavevectors": 6, "frequency_cm-1": 72, "speed_km_per_s": 6.2, "lifetime_ps": 260, "percent_of_heat": 3.1}, {"branch": 3, "at": "q = (0, 1/7, 1/5)", "equivalent_wavevectors": 6, "frequency_cm-1": 115, "speed_km_per_s": 10, "lifetime_ps": 96, "percent_of_heat": 3.1}, {"branch": 3, "at": "q = (1/7, 0, 1/5)", "equivalent_wavevectors": 6, "frequency_cm-1": 112, "speed_km_per_s": 9.7, "lifetime_ps": 110, "percent_of_heat": 3.0}, {"branch": 2, "at": "q = (0, 1/7, 1/5)", "equivalent_wavevectors": 6, "frequency_cm-1": 73, "speed_km_per_s": 6.5, "lifetime_ps": 220, "percent_of_heat": 2.9}], "heat_capacity_weighted_anharmonic_linewidth_percent_of_frequency": 0.18, "cubic_forces_at_classical_thermal_displacements_percent_of_harmonic": 12, "four_phonon_percent_of_heat_carrying_phonons_scattering": 1, "tunnelling_percent_of_conductivity": 0}, "measured": ["Measured: thermal conductivity 1.2 W/(cm K) (single crystal, 298 K).", "Measured: thermal conductivity 1.2 W/(cm K) (boron carbide type, rhombohedral, 300 K, crystal orientation not reported).", "Measured: thermal conductivity 1.2 W/(cm K), or 120 W/(m K) (rhombohedral).", "Measured: thermal conductivity 1.2 W/(cm K), or 120 W/(m K) (single crystal, 298 K).", "Measured: thermal conductivity 1.2 W/(cm K) (rhombohedral)."], "ground_state": {"method": "r²SCAN", "program": "dft", "energy_above_hull_meV_per_atom": 0, "magnetic_order": "none"}, "notes_on_the_results": {"notes": ["The conductivity would be 1% higher without four-phonon scattering, and 1% lower in the relaxation-time approximation.", "Our own correction for the longest sound waves, which phono3py's mesh samples poorly, gives 16% of the conductivity.", "By the fitted force constants, the lowest optical mode at Γ is 239 cm⁻¹, moving the atoms mostly along c, with 54% of its kinetic energy on B (32% on B1 and 22% on B2) and 46% on As; and the lowest mode of the waves that double the cell, at q = (1/2, 0, 1/2), is 144 cm⁻¹, moving the atoms mostly along c, with 96% of its kinetic energy on As.", "A separate calculation of its harmonic spectrum, by frozen waves, found no imaginary mode at its own wavevectors."]}, "run_times": {"this_property": ["Drawing of randomly displaced supercells: 2 s on 4 vCPUs (AMD EPYC).", "r²SCAN single point, 76 runs: from 5 s (56 atoms, 12 k-points) to 18 s (70 atoms, 25 k-points) on 16 vCPUs, summing to 11 min.", "r²SCAN single point, 14 runs: from 11 s (42 atoms, 12 k-points) to 19 s (56 atoms, 2×2×2 k-mesh) on 4 vCPUs (AMD EPYC), summing to 3.2 min.", "r²SCAN DFPT permittivity and Born charges with their ground state (14 atoms, 5×5×5 k-mesh, further k-points of its own for the field's response): 33 s on 4 vCPUs (Intel Xeon).", "phono3py and FourPhonon, phonon Boltzmann transport with three-phonon scattering and randomly sampled four-phonon processes, after a fit of force constants to given forces (14 atoms, 735 three-phonon q-points): 3.8 min on 16 vCPUs (Intel Xeon).", "Together these used 4.3 vCPU-hours."]}}